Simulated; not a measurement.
{"formula": "In2O3", "space_group": "Ia-3", "property": "the elastic constants, and the bulk, shear and Young's moduli", "method": {"name": "small strains, starting from the crystal as relaxed in vdW-DF-cx", "program": "VASP 6.6.1", "run_in": "vdW-DF-cx", "as_run": ["VASP strained the relaxed crystal, in vdW-DF-cx."], "in_general": "The cell is strained slightly along each independent direction, its atoms are relaxed, and the elastic constants are read from the stresses, in the ground state's own method and magnetic order. The moduli are Hill's means for a dense polycrystal at 0 K. They say how a perfect crystal gives at first, and nothing of when it yields or breaks. Our DFT code, VASP or ABINIT gives the forces and stresses, and our own scripts fit the constants to them. Outside our DFT code they also relax the atoms, and they correct VASP's stress for its cutoff."}, "notes": ["VASP strained the relaxed crystal, in vdW-DF-cx."], "values": {"bulk_modulus_in_GPa": 157, "shear_modulus_in_GPa": 58, "Young's_modulus_in_GPa": 155}, "structure": {"cell": {"a": 10.179}, "sites": [["In", "8a", 0, 0, 0], ["In", "24d", 0.284, 0, 0.25], ["O", "48e", 0.0953, 0.1402, 0.6321]], "relaxed_in": "vdW-DF-cx", "starting_structure": "a measured one from the Crystallography Open Database"}, "notes_on_the_results": {"notes": ["Elastic constants in GPa (atoms relaxed under strains of about 1%): C₁₁ = 234, C₁₂ = 119, C₄₄ = 58.6.", "A polycrystal, by Hill's mean: bulk modulus 157 GPa, shear modulus 58.1 GPa, Young's modulus 155 GPa, Poisson's ratio 0.34."]}, "run_times": {"this_calculation": ["The learned potential PET-OMat, finite-difference Hessian to precondition DFT's relaxation, 3 runs (40 atoms): 9 to 12 s each on 4 vCPUs (Intel Xeon), summing to 33 s.", "VASP, vdW-DF-cx relaxation in a fixed cell for the elastic constants, 3 runs (40 atoms, 32 k-points): from 5.9 min (2 steps) to 19 min (3 steps) on 32 vCPUs, summing to 44 min.", "Together these used 23 vCPU-hours."]}}